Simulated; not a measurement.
{"formula": "TlCu2HfBr8", "space_group": "P-1", "property": "magnetic ground state among collinear orders", "method": {"name": "r²SCAN+rVV10", "program": "dft", "known_error": "On insulators without a U in our tests, it told rightly whether a magnet has a net moment or is an antiferromagnet in 124 of 135, missed measured ordered moments by 0.4 μB on average, and gave an order to 9 of 22 that really have none. Its competing phases and elements may have used any of our builds. Put on one zero, their energies agreed within 0.13 meV per atom in nine of ten, but about one magnetic run in fifty ended in another state."}, "notes": ["The moments are spins alone, and a site's is that within a sphere whose radius is about 0.4 of its atom's shortest bond.", "A label such as Br4 counts that element's sites, in the structure's order.", "The values with spin–orbit coupling rest on a further run, with no atom moved and the spins started along c. All the others leave it out.", "r²SCAN binds monovalent Cu in halides too weakly against divalent Cu and the metal, by 0.3 to 0.5 eV for each Cu atom in our tests against measurement. So it makes the real CuCl, CuBr and CuI unstable, and halides with less Cu too stable."], "caution": "Some of these results are doubtful; see the notes after them.", "values": {"magnetic_order": "antiferromagnetic", "kind_of_order_is_decided_in_this_method": true, "net_moment_μB_per_formula_unit": 0.0, "site_moments_μB": {"Cu": [0.29, -0.29], "Br4": [0.08, -0.08]}, "with_spin_orbit": {"sizes_of_spin_moments_μB": {"Cu": 0.28}}, "without_it_on_the_same_k_points": {"sizes_of_spin_moments_μB": {"Cu": 0.29}}, "list_of_orders": [{"order": "the ground state's order (spins opposed in none of the Cu–Cu pairs at 3.17 Å, none at 5.68 Å, none at 6.39 Å and all at 6.76 Å)", "energy_meV_per_magnetic_atom": -8.3}, {"order": "spins opposed in none of the Cu–Cu pairs at 3.17 Å, all at 5.68 Å, none at 6.39 Å and all at 6.76 Å", "energy_meV_per_magnetic_atom": -8.1}, {"order": "spins opposed in none of the Cu–Cu pairs at 3.17 Å, none at 5.68 Å, all at 6.39 Å and all at 6.76 Å", "energy_meV_per_magnetic_atom": -8.0}, {"order": "spins opposed in none of the Cu–Cu pairs at 3.17 Å, all at 5.68 Å, all at 6.39 Å and all at 6.76 Å", "energy_meV_per_magnetic_atom": -7.8}, {"order": "parallel spins", "energy_meV_per_magnetic_atom": 0}, {"order": "spins opposed in all of the Cu–Cu pairs at 3.17 Å, none at 5.68 Å, all at 6.39 Å and none at 6.76 Å", "energy_meV_per_magnetic_atom": 35}]}, "structure": {"cell": {"a": 6.442, "b": 6.792, "c": 8.774, "alpha": 71.08, "beta": 80.06, "gamma": 82.18}, "sites": [["Tl", "1a", 0, 0, 0], ["Cu", "2i", 0.4741, 0.5272, 0.8182], ["Hf", "1g", 0, 0.5, 0.5], ["Br", "2i", 0.0868, 0.5129, 0.7811], ["Br", "2i", 0.1494, 0.8541, 0.3555], ["Br", "2i", 0.3712, 0.2968, 0.4518], ["Br", "2i", 0.4973, 0.7751, 0.958]], "relaxed_in": "r²SCAN+rVV10", "starting_structure": "a calculated one from the Alexandria database"}, "ground_state": {"method": "r²SCAN+rVV10", "program": "dft", "energy_above_hull_meV_per_atom": 46}, "notes_on_the_results": {"notes": ["By their coarse meshes of k-points, the list's energies can be several meV off.", "Spins are parallel out to 6.44 Å, and opposed in all of the Cu–Cu pairs at 6.79 Å and in all at 6.82 Å. The spins form alternating (010) layers, 6.4 Å apart.", "This is the lowest state found from 22 collinear starts. The list's distances and energies, per Cu, are from rougher runs with fewer k-points, on the structure relaxed from parallel spins. With the two compared states relaxed and with the full k-points, this state lies 10.5 meV per Cu below parallel spins. The list leaves out further states, from −0.1 up. In the list, the state at +35 is a metal.", "The ground state's band edges weren't searched for again with spin–orbit coupling, so its gap with that may be too wide.", "In r²SCAN+rVV10, a gap as narrow as this crystal's is often half the real one, or less."]}}